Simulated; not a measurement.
{"film": "amorphous In–Ga–Zn oxide (In:Ga:Zn = 2:1:1)", "defect": "an oxygen vacancy", "method": "Plane-wave PAW DFT in VASP 6.6.1, with the potentials In_d, Ga_d_GW, Zn, O and H, at 450 eV, in a periodic amorphous cell of about 72 metal atoms, made self-consistent at the one k-point (¼, ¼, ¼). Each run begins with a rough one in PBEsol, which in a charged cell gives a BRMIX warning, as it starts from neutral atoms. Every run is a single point at a structure that r²SCAN relaxed in our DFT code, in a cell that a learned potential had quenched. A defect's structure is a minimum from a search about one site. It needn't be the lowest there, nor its charge the stable one. The cell has one defect for about 100 O, and a uniform background cancels any charge. Its O are matched to the perfect film's by the least movement, which also names any vacant site, and a distance from the defect is from the nearest of that site and its H. r²SCAN and LAK are meta-GGAs, and HSE06 is a screened hybrid. A quadrupole coupling, as NMR sees it, is C_Q = eQV_zz/h, where V_zz is the largest principal value in size of the electric field gradient at the nucleus, with the atoms at rest and no spin. η is that tensor's asymmetry, from 0 to 1, and near 1 the sign of C_Q means little. Q is 2.85783 for ²H, −25.58 for ¹⁷O, 772 for ¹¹⁵In, 107 for ⁷¹Ga and 122 for ⁶⁷Zn, in mb (Pyykkö, Mol. Phys. 116, 1328, 2018), the last good to 8%. The cores are frozen, so their polarisation is left out. The atoms described are any H, any hydroxyl's O, the nearest metal to any H on metal and, where electrons are trapped, the nearby metal or pair of metals whose spheres gain most s electrons in r²SCAN. Beside an H, those must also match the metals that hold the electrons in our DFT code. If that leaves no O or no metal, the most changed one is added, which is that within 4 Å whose 1s level the defect moves most, up or down. In, Ga and Zn count as bonded to O within 2.65, 2.35 and 2.5 Å, and to H within 2.45, 2.2 and 2.25, and H to O within 1.3.", "film's_making": "The film is modelled by 8 cubic, periodic and stoichiometric cells of 171 atoms, with no surface and no hydrogen of their own. A learned potential cooled each from a melt, at 10 K/ps from 1,900 to 700 K, at no pressure. r²SCAN relaxed the cells to zero pressure, though a cube keeps a shear stress of about 1 GPa, and aged them: it put a vacancy (neutral, and +2) or a proton at each O, or a hydride beside each metal atom, relaxed, undid that and relaxed again, and kept any form that was over 0.04 eV lower with no O–O or metal–metal bond. A wider search can still find lower ones. A sputtered or ALD film isn't made so, and its structure may differ.", "known_errors": "Against PySCF's r²SCAN with all electrons in 11 small molecules, the gradients at In, Ga and Zn were on average 10 to 12% too small with the usual potentials, and 2 to 4% with semicore ones, which free the next s and p shells. With either they were about 4% too small at O, and 3% too large at H. In four cells of amorphous InGaZnO₄, semicore potentials raised In's by 10%, Ga's by 9% and Zn's by 4%. No value here is corrected for that. In five defects' cells with the usual potentials, a cutoff of 600 eV or four k-points moved an element's in r²SCAN by under 1% on average. No larger cell was tried, and no second code has repeated a film.", "lab_check": "Against seven measured couplings of Zn, Ga and O in crystalline oxides and hydroxides, r²SCAN's median miss was 20%, which misses our bar of 15%, LAK's 20% and HSE06's 18%. r²SCAN's were 20 to 26% too small at three Ga, 43% at the one Zn, and up to 17% too large at three O. With semicore potentials, which we tried afterwards, its median miss was 18%. We found none at In or H, or in a film.", "series": "Quadrupole couplings: oxygen vacancies in amorphous In–Ga–Zn oxide (In:Ga:Zn = 2:1:1)", "cell": {"name": "cell 3, site 115", "atoms_with_no_defect": "In36 Ga18 Zn18 O99", "side_Å": 13.0, "film's_density_g/cm³": 6.1}, "charge": "+2", "metals_about_the_vacant_site_in_the_perfect_film": "In3Zn", "atoms_within_4_Å_of_the_defect_or_described_below,_by_their_numbers_in_this_cell,_xyz_in_Å": "the vacant site: 0.00 0.00 0.00; In 3: 0.71 -1.11 -1.95; O 164: -1.06 2.21 0.13; Zn 58: -2.22 0.79 0.68; In 13: -0.53 -2.23 1.26; In 29: 0.86 2.27 0.99; O 111: 0.18 -2.68 -0.59; O 153: -1.96 -0.76 1.80; O 156: -0.41 0.38 -2.74; O 103: 2.53 -0.92 -1.02; O 92: 2.54 1.08 1.50; O 89: 1.03 -1.76 2.41; O 131: 0.21 1.40 2.93; O 154: 1.27 2.91 -1.13; In 20: -0.33 2.40 -2.34; O 87: -3.32 0.43 -0.87; Zn 54: -1.26 0.09 3.38; Zn 65: 2.01 0.17 3.21; In 0: 3.79 -0.09 0.37; O 150: -0.80 -2.37 -3.05", "nuclei": [{"nucleus": "¹⁷O of atom 111", "is": "the most changed O within 4 Å", "neighbours_(and_how_many_O_each_metal_has)": "Ga at 2.03 Å (5 O), In at 2.03 Å (4 O), In at 2.14 Å (5 O), In at 2.39 Å (7 O)", "from_the_defect_Å": 2.75, "in_the_perfect_film": "Ga at 1.91 Å (5 O), In at 2.05 Å (5 O), In at 2.25 Å (6 O), In at 2.36 Å (6 O)", "moved_from_there_Å": 0.16, "in_the_perfect_film_in_r²SCAN": {"C_Q_MHz": 3.22, "η": 0.68}, "C_Q_MHz": {"r²SCAN": 3.61, "LAK": 3.47, "HSE06": 3.7}, "η": {"r²SCAN": 0.34, "LAK": 0.43, "HSE06": 0.29}}, {"nucleus": "¹¹⁵In of atom 13", "is": "the most changed metal within 4 Å", "neighbours": "O at 2.00, 2.03, 2.09 and 2.12 Å; nearest metal In at 3.16 Å", "from_the_defect_Å": 2.61, "in_the_perfect_film": "O at 2.05, 2.06, 2.16, 2.17 and 2.26 Å; nearest metal Zn at 2.97 Å", "moved_from_there_Å": 0.47, "in_the_perfect_film_in_r²SCAN": {"C_Q_MHz": 186, "η": 0.81}, "C_Q_MHz": {"r²SCAN": 465, "LAK": 457, "HSE06": 491}, "η": {"r²SCAN": 0.47, "LAK": 0.48, "HSE06": 0.49}}], "other_atoms_within_4_Å": {"columns": "the atom (and its neighbours), its distance from the defect in Å, C_Q in MHz in the perfect film in r²SCAN, the same here in r²SCAN, LAK and HSE06, and η here in r²SCAN", "rows": ["In 3 (5 O, was 6 O) 2.36 -212 -258 -255 -274 0.94", "O 164 (In3Zn, was In2Zn) 2.45 1.87 2.00 1.93 2.07 0.63", "Zn 58 (4 O) 2.45 26.5 20.7 21.3 21.2 0.81", "In 29 (5 O, was 6 O) 2.62 166 256 251 270 0.67", "O 153 (In2Zn2) 2.77 0.74 -1.70 -1.55 -1.82 0.41", "O 156 (In3) 2.80 4.21 5.30 4.83 5.64 0.14", "O 103 (In3) 2.88 6.00 6.48 6.06 6.76 0.43", "O 92 (In3Zn) 3.14 2.43 -2.72 -2.48 -2.98 0.87", "O 89 (InZn3) 3.16 2.60 -3.91 -3.66 -4.16 0.49", "O 131 (InGaZn2) 3.26 -2.48 2.37 2.16 2.55 0.47", "O 154 (In3Zn) 3.36 -2.83 -2.96 -2.77 -3.14 0.79", "In 20 (5 O, was 4 O) 3.37 -260 -311 -309 -331 0.90", "O 87 (InGaZn, was In2GaZn) 3.46 3.41 4.97 4.65 5.15 0.58", "Zn 54 (4 O) 3.61 20.9 25.2 25.7 25.8 0.88", "Zn 65 (6 O, was 4 O) 3.79 13.2 17.2 17.6 17.4 0.65", "In 0 (5 O) 3.81 -191 -180 -178 -191 0.86", "O 150 (In4) 3.94 1.74 2.12 2.05 2.22 0.86"]}, "run_times": ["r²SCAN ground state, with core levels and field gradients, in VASP, 2 runs (170 to 171 atoms): 623 to 676 s each on 16 vCPUs (AMD EPYC, Intel Xeon).", "LAK ground state, with core levels and field gradients, in VASP (170 atoms): 888 s on 16 vCPUs (AMD EPYC).", "HSE06 ground state, with core levels and field gradients, in VASP (170 atoms): 3,294 s on 16 vCPUs (Intel Xeon)."]}